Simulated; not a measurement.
{"formula": "CaAlB3O7", "space_group": "Cmme", "property": "phonon spectrum", "method": {"name": "harmonic phonons by finite displacements in r²SCAN", "program": "The DFT code for the forces and phonopy 4.13 for the interpolation, with our own scripts for the force constants and sums", "known_error": "In our tests of r²SCAN on insulators without moments, the highest optical frequency at Γ, without any longitudinal shift, was typically 1.3% from the measured one (91 crystals) and the entropy at 298 K 1.2% (62), with nine in ten within about 6 and 4%, but one soft polar mode was 30% too low."}, "notes": ["The force constants are from frozen waves at 6 distinct wavevectors, on a superlattice that is at least 8 Å across.", "The LO–TO splitting is from Born charges and ε∞ found by perturbation theory with r²SCAN.", "The optical frequencies at Γ are without the shift of the longitudinal modes.", "On a superlattice under 10 Å across the displacements may be off by 5% or more, since it has few of the long waves on which they rest.", "The sums over the modes are given whether or not the crystal survives to each temperature, and leave out anharmonicity and thermal expansion.", "An instability between the calculated wavevectors could be missed, as could a weak one to a uniform strain.", "The Debye temperature is that of a Debye spectrum with the same mean frequency, and can lie far from the usual one, which rests on the sound waves.", "The dispersion's lines are in the reciprocal axes of the conventional cell, and run from Γ up to the wave that doubles the primitive cell. A point with * is interpolated, which is least sure for the lowest branches, and can make a real mode imaginary. At ζ = 0 the longitudinal modes have their shift for that direction. On a superlattice under 10 Å across, a low mode with * can be off by half or more, as one was in our test of HfVGe.", "Wavevectors q are in the reciprocal axes of the conventional cell. After ≡ comes the shortest equivalent one.", "The remaining notes are on the crystal's structure and ground state.", "The gap in r²SCAN is typically 20 to 30% too narrow, by our tests."], "structure": {"cell": {"a": 7.958, "b": 11.718, "c": 4.368}, "sites": [["Ca", "4e", 0.25, 0.25, 0], ["Al", "4c", 0, 0, 0], ["B", "4b", 0.25, 0, 0.5], ["B", "8m", 0, 0.1367, 0.4578], ["O", "4g", 0, 0.25, 0.329], ["O", "8m", 0, 0.1313, 0.7762], ["O", "16o", 0.1465, 0.073, 0.3]], "relaxed_in": "r²SCAN", "starting_structure": "a measured one from the Crystallography Open Database"}, "values": {"has_imaginary_modes": false, "highest_frequency_cm-1": 1401, "optical_frequencies_at_gamma_cm-1": [107, 139, 145, 152, 189, 192, 224, 248, 281, 285, 295, 307, 326, 337, 343, 349, 354, 364, 369, 375, 404, 436, 438, 446, 457, 466, 472, 479, 484, 521, 526, 546, 587, 591, 595, 610, 613, 633, 641, 647, 666, 686, 734, 736, 750, 750, 755, 773, 773, 792, 803, 833, 858, 912, 936, 940, 973, 986, 996, 1004, 1012, 1020, 1031, 1120, 1133, 1180, 1200, 1214, 1242], "highest_longitudinal_frequency_at_gamma_cm-1": 1400, "frequencies_at_zone_boundary_cm-1": {"q = (0, 0, 1/2)": [67, 142, 142, 153, 161, 176, 182, 208, 210, 224, 269, 275, 278, 293, 300, 308, 310, 336, 347, 368, 380, 389, 395, 398, 424, 428, 432, 454, 455, 460, 479, 525, 530, 547, 550, 575, 577, 599, 605, 617, 626, 631, 649, 683, 687, 716, 729, 737, 765, 766, 770, 777, 778, 786, 851, 869, 910, 915, 919, 931, 941, 1001, 1005, 1026, 1027, 1036, 1130, 1167, 1194, 1215, 1260, 1401], "q = (1, 0, 0) ≡ (0, 1, 0)": [97, 112, 137, 150, 152, 171, 221, 223, 227, 228, 255, 280, 280, 285, 286, 296, 315, 334, 336, 356, 375, 385, 402, 413, 441, 443, 467, 468, 473, 482, 487, 494, 505, 507, 533, 555, 571, 574, 618, 621, 635, 639, 653, 657, 700, 702, 721, 725, 757, 758, 762, 780, 810, 829, 830, 866, 949, 970, 971, 980, 1000, 1001, 1007, 1012, 1099, 1108, 1124, 1125, 1190, 1199, 1218, 1224], "q = (1, 0, 1/2)": [108, 147, 160, 167, 190, 191, 216, 227, 244, 254, 265, 283, 309, 309, 312, 313, 328, 354, 354, 355, 356, 366, 369, 382, 384, 430, 442, 446, 451, 481, 491, 494, 512, 530, 551, 555, 593, 608, 620, 629, 631, 631, 633, 656, 679, 705, 719, 719, 755, 756, 766, 774, 776, 813, 838, 849, 932, 940, 946, 951, 965, 999, 1000, 1030, 1035, 1093, 1107, 1123, 1182, 1290, 1293, 1295], "q = (1/2, 1/2, 0)": [120, 120, 129, 129, 175, 175, 183, 183, 221, 221, 229, 229, 264, 264, 314, 314, 353, 353, 363, 363, 366, 366, 423, 423, 433, 433, 448, 448, 460, 460, 490, 490, 507, 507, 568, 568, 591, 591, 605, 605, 639, 639, 656, 656, 713, 713, 734, 734, 762, 762, 802, 802, 821, 821, 840, 840, 933, 933, 968, 968, 1007, 1007, 1016, 1016, 1080, 1080, 1125, 1125, 1200, 1200, 1216, 1216], "q = (1/2, 1/2, 1/2)": [132, 132, 153, 153, 185, 185, 214, 214, 241, 241, 279, 279, 289, 289, 292, 292, 329, 329, 360, 360, 367, 367, 405, 405, 422, 422, 425, 425, 473, 473, 490, 490, 511, 511, 568, 568, 588, 588, 616, 616, 636, 636, 662, 662, 710, 710, 716, 716, 760, 760, 776, 776, 811, 811, 836, 836, 912, 912, 931, 931, 979, 979, 1018, 1018, 1048, 1048, 1138, 1138, 1211, 1211, 1321, 1321]}, "dispersion_cm-1": {"(ζ, 0, 0)": {"ζ = 0": [0, 0, 0, 134, 139, 145, 152, 189, 205, 224, 264, 281, 285, 295, 307, 326, 343, 349, 354, 364, 364, 369, 375, 405, 436, 438, 446, 457, 466, 472, 479, 484, 526, 526, 546, 587, 591, 595, 610, 613, 641, 647, 654, 666, 686, 736, 750, 750, 755, 773, 773, 792, 803, 833, 858, 912, 931, 936, 940, 973, 986, 996, 1012, 1020, 1031, 1080, 1120, 1133, 1180, 1200, 1214, 1242], "ζ = 1/2*": [100, 105, 136, 146, 170, 171, 185, 190, 200, 220, 229, 234, 278, 292, 311, 323, 327, 337, 358, 368, 372, 378, 413, 422, 432, 433, 445, 457, 468, 473, 476, 477, 496, 518, 548, 578, 587, 601, 613, 626, 633, 653, 654, 659, 663, 724, 728, 754, 757, 771, 797, 810, 812, 818, 846, 847, 942, 943, 966, 966, 981, 998, 1015, 1023, 1074, 1096, 1111, 1140, 1176, 1200, 1218, 1226], "ζ = 1": [97, 112, 137, 150, 152, 171, 221, 223, 227, 228, 255, 280, 280, 285, 286, 296, 315, 334, 336, 356, 375, 385, 402, 413, 441, 443, 467, 468, 473, 482, 487, 494, 505, 507, 533, 555, 571, 574, 618, 621, 635, 639, 653, 657, 700, 702, 721, 725, 757, 758, 762, 780, 810, 829, 830, 866, 949, 970, 971, 980, 1000, 1001, 1007, 1012, 1099, 1108, 1124, 1125, 1190, 1199, 1218, 1224]}, "(0, ζ, 0)": {"ζ = 0": [0, 0, 0, 107, 139, 145, 152, 192, 224, 244, 248, 281, 285, 296, 307, 326, 337, 343, 349, 354, 364, 369, 375, 404, 436, 438, 446, 457, 472, 479, 479, 484, 521, 526, 546, 587, 591, 595, 610, 613, 633, 647, 651, 666, 686, 734, 736, 750, 755, 773, 773, 792, 792, 832, 833, 858, 912, 940, 973, 986, 996, 1004, 1012, 1020, 1031, 1098, 1120, 1148, 1200, 1214, 1225, 1242], "ζ = 1/2*": [80, 84, 103, 147, 158, 161, 181, 197, 220, 249, 252, 256, 261, 284, 285, 326, 331, 341, 349, 367, 372, 374, 391, 403, 426, 440, 451, 459, 475, 485, 498, 506, 509, 534, 544, 545, 577, 584, 596, 616, 628, 632, 651, 692, 703, 715, 730, 741, 754, 763, 773, 774, 796, 818, 851, 855, 939, 947, 971, 986, 998, 1007, 1013, 1020, 1050, 1098, 1135, 1136, 1194, 1210, 1226, 1228], "ζ = 1": [97, 112, 137, 150, 152, 171, 221, 223, 227, 228, 255, 280, 280, 285, 286, 296, 315, 334, 336, 356, 375, 385, 402, 413, 441, 443, 467, 468, 473, 482, 487, 494, 505, 507, 533, 555, 571, 574, 618, 621, 635, 639, 653, 657, 700, 702, 721, 725, 757, 758, 762, 780, 810, 829, 830, 866, 949, 970, 971, 980, 1000, 1001, 1007, 1012, 1099, 1108, 1124, 1125, 1190, 1199, 1218, 1224]}, "(0, 0, ζ)": {"ζ = 0": [0, 0, 0, 107, 139, 145, 174, 189, 192, 231, 248, 281, 285, 295, 307, 326, 337, 343, 349, 354, 364, 369, 375, 404, 436, 438, 456, 457, 466, 479, 484, 521, 526, 544, 567, 587, 591, 610, 613, 628, 633, 641, 647, 666, 686, 734, 736, 750, 750, 755, 773, 776, 792, 803, 833, 859, 912, 936, 940, 973, 987, 996, 1004, 1012, 1026, 1031, 1120, 1133, 1180, 1200, 1214, 1400], "ζ = 1/4*": [75, 110, 123, 135, 144, 163, 187, 206, 209, 221, 241, 252, 280, 290, 304, 311, 326, 328, 367, 367, 377, 381, 388, 392, 403, 440, 446, 453, 461, 482, 505, 513, 519, 533, 562, 592, 596, 599, 602, 620, 631, 637, 642, 674, 687, 723, 731, 739, 758, 768, 772, 775, 787, 793, 844, 861, 911, 922, 930, 953, 960, 1003, 1008, 1015, 1024, 1036, 1133, 1160, 1180, 1206, 1233, 1400], "ζ = 1/2": [67, 142, 142, 153, 161, 176, 182, 208, 210, 224, 269, 275, 278, 293, 300, 308, 310, 336, 347, 368, 380, 389, 395, 398, 424, 428, 432, 454, 455, 460, 479, 525, 530, 547, 550, 575, 577, 599, 605, 617, 626, 631, 649, 683, 687, 716, 729, 737, 765, 766, 770, 777, 778, 786, 851, 869, 910, 915, 919, 931, 941, 1001, 1005, 1026, 1027, 1036, 1130, 1167, 1194, 1215, 1260, 1401]}}, "density_of_states": {"bin_width_cm-1": 100, "percent_of_modes": [1, 9, 11, 12, 12, 9, 10, 11, 5, 8, 6, 4, 3, 1, 0]}, "mean_frequency_cm-1": 605, "mean_frequency_by_element_cm-1": {"Ca": 177, "Al": 429, "B": 853, "O": 584}, "debye_temperature_of_the_mean_frequency_K": 1160, "widest_gap_cm-1": 7, "branch_groups": [{"branches": 68, "range_cm-1": [0, 1168], "kinetic_energy_percent": {"O": 60, "B": 22}}, {"branches": 4, "range_cm-1": [1175, 1401], "kinetic_energy_percent": {"B": 68, "O": 32}}], "zero_point_energy_meV_per_atom": 112.5, "vibrational_free_energy_meV_per_atom": {"50 K": 112, "100 K": 112, "200 K": 108, "298 K": 100, "600 K": 48, "1000 K": -69}, "vibrational_entropy_J_per_K_mol_atoms": {"50 K": 0.3, "100 K": 1.6, "200 K": 5.7, "298 K": 10.2, "600 K": 22.3, "1000 K": 33.5}, "isochoric_heat_capacity_J_per_K_mol_atoms": {"50 K": 0.8, "100 K": 3.4, "200 K": 9.1, "298 K": 13.6, "600 K": 20.5, "1000 K": 23.1}, "isochoric_specific_heat_at_298_K_J_per_g_K": 0.773, "mean_on_site_force_constant_N_per_m": {"Ca": 90, "Al": 346, "B": 521, "O": 388}, "rms_displacement_along_one_axis_at_298_K_Å": {"Ca": 0.089, "Al": 0.056, "B": 0.058, "O": 0.062}, "rms_displacement_along_one_axis_at_0_K_Å": {"Ca": 0.051, "Al": 0.042, "B": 0.048, "O": 0.048}, "rms_displacement_by_axis_at_298_K_Å": {"Ca": {"a": 0.093, "b": 0.087, "c": 0.087}, "Al": {"a": 0.064, "b": 0.053, "c": 0.051}, "B": {"a": 0.062, "b": 0.057, "c": 0.056}, "O": {"a": 0.07, "b": 0.059, "c": 0.057}}}, "ground_state": {"method": "r²SCAN", "program": "dft", "energy_above_hull_meV_per_atom": 0, "magnetic_order": "none"}, "notes_on_the_results": {"notes": ["The zone's boundary is listed only where a wave doubles the cell. The softest mode there has 55% of its kinetic energy on Ca and 39% on O, and moves the atoms mostly along a."]}, "run_times": {"this_property": ["r²SCAN single point (24 atoms, 64 k-points): 15 s on 4 vCPUs (AMD EPYC).", "r²SCAN single point, 98 runs: from 4 s (24 atoms, 64 k-points) to 22 s (48 atoms, 32 k-points) on 16 vCPUs (AMD EPYC), summing to 23 min.", "r²SCAN DFPT permittivity and Born charges with their ground state (24 atoms, 54 k-points, further k-points of its own for the field's response): 10 s on 16 vCPUs (AMD EPYC).", "phonopy, phonon spectrum and thermal properties from given force constants (24 atoms): 13 s on 4 vCPUs (Intel Xeon).", "phonopy, phonon density of states from given force constants (24 atoms): 5 s on 4 vCPUs (Intel Xeon).", "phonopy, phonon dispersion from given force constants (24 atoms): 2 s on 4 vCPUs (Intel Xeon).", "Together these used 6.3 vCPU-hours."]}}